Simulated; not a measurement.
{"formula": "HfZrFeNi", "space_group": "F-43m", "property": "Bader charges", "method": {"name": "r²SCAN, with Bader's analysis of the density", "program": "our DFT code", "known_error": "In our tests on over 100 crystals, our DFT code's and VASP's mean charges of an element differed by 0.01 e in the median, and by about 0.3 e at most, in perchlorates, where our DFT code's match a calculation with all the electrons."}, "notes": ["A Bader charge is not an oxidation state: in a salt it's usually smaller, and in an alloy it also counts how the atoms share the space.", "Our own script averages the atoms' charges, and gives any maximum of the density on a bond between two like atoms of a non-metal or metalloid to those atoms.", "Electrons between the atoms, as in an electride, count as an atom's unless the density has a maximum there.", "The values leave out spin–orbit coupling.", "The remaining notes are on the crystal's structure and ground state.", "r²SCAN puts the magnetic metals Cr, Fe and Co too low in energy beside many of their compounds, so one that has been made can seem unstable, most of all where that element is among its competing phases.", "r²SCAN can give a metal moments that are too large, or that the real one lacks, and can choose the wrong order."], "values": {"mean_charges_e": {"Hf": 1.29, "Zr": 1.35, "Fe": -1.28, "Ni": -1.36}, "mean_basin_volumes_Å3": {"Hf": 14.7, "Zr": 14.1, "Fe": 18.0, "Ni": 17.7}}, "structure": {"cell": {"a": 6.369}, "sites": [["Hf", "4a", 0, 0, 0], ["Zr", "4b", 0.5, 0.5, 0.5], ["Fe", "4c", 0.25, 0.25, 0.25], ["Ni", "4d", 0.75, 0.75, 0.75]], "relaxed_in": "r²SCAN", "starting_structure": "a calculated one from the Alexandria database"}, "ground_state": {"method": "r²SCAN", "program": "our DFT code", "energy_above_hull_meV_per_atom": 129, "magnetic_order": "ferromagnetic"}, "run_times": {"this_property": ["Our DFT code, r²SCAN single point with Bader charges (4 atoms, 3,456 k-points, spin-polarised): 2.4 min on 4 vCPUs (Intel Xeon)."]}}